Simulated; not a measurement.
{"subject": "a clean grain boundary", "material": "Re (hcp)", "boundary": "(21-31) twin boundary", "method": "Plane-wave PAW DFT in our DFT code, at 0 K, without vibrations or spin–orbit coupling. The cell is a periodic bicrystal of 56 atoms, with two equivalent boundaries about 13 Å apart. r²SCAN relaxed its atoms (to 0.01 eV/Å, from a shaken start in place of the program's test for saddles) and its third vector, with the other two held at r²SCAN's bulk lattice. The boundary's energy is the bicrystal's excess over the perfect crystal, on the same k-points in the plane. The work of separation is the energy to part one boundary into two faces in the same repeat, so it has no plastic work and no larger reconstruction. The faces are as the cut leaves them, and may keep part of the boundary. r²SCAN relaxed the faces on a coarser mesh, and their energy is on the bicrystal's. The values in PBEsol and RPBE are single points on r²SCAN's structures, scaled evenly to each method's own bulk volume. The bicrystal's mesh has 104 k-points, a Gaussian smearing of 0.15 eV is extrapolated to none, and the smooth cutoff's middle is 450 eV in r²SCAN, 450 eV in PBEsol and 450 eV in RPBE. The search for lower electronic states was on for these energies.", "search": "Potentials only proposed the structures. 818 trials, many with annealing, varied the grains' slide and the boundary's number of atoms, in repeats of up to 2 coincidence cells. Most ran on the learned potential NEP89, and the learned potential PET-MAD ranked the best. The first two searches, which were independent, ended on the same energy. r²SCAN relaxed 4 candidates, and this is the lowest that ended soundly, or the simplest within 0.003 J/m² plus 0.7% of it. The cut is the weakest that the potential found among 38 flat and wavy ones, with the two weakest compared in r²SCAN.", "lab_check": "This sort missed its lab check, of clean boundaries in metals. The median of three of our higher-energy boundaries stood for a polycrystal. The energies were measured hot, and ours are at 0 K. Works of separation are unchecked.", "our_tests": "These are of samples from all our crystals. Of 62 boundaries searched again, about three times as long and from other seeds, 4 fell by 3 to 5% in energy and no other by over 1%. In 30, grains 1.7 times as thick changed the energy by 1.3% on average (at most 6.5%), and the excess volume by 0.03 Å (10% of its mean). Relaxing 13 again, with no symmetry and the program's own tolerances and test for saddles, left 12 within 0.5%, while one grain of the other transformed. On six, VASP's r²SCAN was within 3% of our DFT code's in the work of separation, and in the energy within 4%, or 0.003 J/m² for a twin of 0.02.", "geometry": {"relation": "The upper grain is the lower one turned by 180° about the boundary's normal.", "disorientation_deg": 32, "lower_grain's_directions": {"x": "[-12-1-3]"}, "r²SCAN_lattice_constants_A": [2.758, 2.758, 4.462], "in_series": ["twins by 180° about the boundary's normal"]}, "boundary_energy_J_m2": {"r²SCAN": 1.663, "PBEsol": 1.842, "RPBE": 1.619}, "work_of_separation_J_m2": {"r²SCAN": 5.43, "PBEsol": 5.72, "RPBE": 4.68}, "agreement": "The methods agree on the sign of the boundary's energy, and span 13% of r²SCAN's value. The methods agree on the sign of the work of separation, and span 19% of r²SCAN's value.", "r²SCAN_plain_faces": {"about": "r²SCAN relaxed the perfect crystal's slab, 14 Å thick or more and in its smallest repeat, at the flat cut on this plane that the potential found weakest. Where the grains' planes differ, it's the mean of their two slabs. The work to those faces is the work of that cleaving less the boundary's energy.", "work_of_cleaving_the_perfect_crystal_J_m2": 7.1, "work_of_separation_to_those_faces_J_m2": 5.43}, "r²SCAN_form": {"about": "A bond joins atoms within 3.32 Å. An atom is disturbed if its nearest shells, of twelve or more atoms, lie, as a root mean square, over a tenth of the shortest bond from their places in either grain. A hole's radius is the distance from its middle to the nearest nucleus. Counts are for one boundary.", "excess_volume_A3_per_A2": 0.17, "repeat_in_coincidence_cells": 1, "repeat's_area_A2": 33.2, "the_boundary's_plane_is": "a glide plane", "disturbed_atoms_per_nm2": 42.1, "net_bonds_missing_per_nm2": 9.0, "bonds_cut_in_separation_per_nm2": 51.2, "shortest_distances_A": {"bicrystal": {"Re–Re": 2.5}, "bulk": {"Re–Re": 2.74}}, "roomiest_hole's_radius_A": {"bicrystal": 1.99, "bulk": 1.94}}, "r²SCAN_sites": {"about": "The 11 most disturbed of the boundary's unlike sites, and then the bulk's.", "columns": ["element", "height_over_the_boundary_A", "in_each_repeat", "bonds", "shortest_bond_A", "mean_bond_A", "voronoi_volume_A3", "bader_charge_e"], "rows": [["Re", 0.47, 2, 11, 2.5, 2.72, 14.4, -0.08], ["Re", 0.25, 2, 11, 2.57, 2.8, 15.6, -0.02], ["Re", 0.98, 2, 13, 2.62, 2.82, 14.9, 0.02], ["Re", 1.73, 2, 12, 2.61, 2.78, 15.1, 0.0], ["Re", 2.07, 2, 11, 2.54, 2.75, 15.0, 0.02], ["Re", 2.87, 2, 11, 2.5, 2.7, 14.3, -0.02], ["Re", 2.64, 2, 13, 2.7, 2.85, 15.8, 0.01], ["Re", 3.49, 2, 11, 2.54, 2.74, 15.2, -0.02], ["Re", 3.65, 2, 12, 2.66, 2.75, 14.7, 0.0], ["Re", 4.42, 2, 12, 2.66, 2.76, 14.8, 0.01], ["Re", 4.62, 2, 12, 2.63, 2.75, 14.6, 0.03], ["Re", "bulk", null, 12, 2.74, 2.75, 14.7, 0.0]]}, "r²SCAN_other_forms": [{"repeat_in_coincidence_cells": 1, "boundary_energy_J_m2": 1.829, "excess_volume_A3_per_A2": 0.23}, {"repeat_in_coincidence_cells": 1, "boundary_energy_J_m2": 1.842, "excess_volume_A3_per_A2": 0.24}], "r²SCAN_structure": {"about": "The relaxed bicrystal, in Cartesian Å. One boundary lies at z = 12.56, and the other at about 0.", "cell": [[5.246, 0.0, 0.0], [-1.62, 6.333, 0.0], [0.0, 0.0, 25.123]], "atoms": ["Re -0.28 2.14 0.25", "Re 1.88 6.29 0.47", "Re 3.58 4.26 0.98", "Re 1.12 3.77 1.73", "Re -0.22 6.27 2.07", "Re 3.02 2.10 2.64", "Re 2.49 5.93 2.87", "Re 0.37 1.78 3.49", "Re -0.82 4.22 3.65", "Re 1.84 3.86 4.42", "Re 2.21 0.09 4.62", "Re 3.28 6.08 5.36", "Re 3.69 2.26 5.44", "Re 1.09 1.93 6.22", "Re -0.09 4.40 6.34", "Re 2.55 4.07 7.12", "Re 2.97 0.25 7.20", "Re -1.21 6.25 7.94", "Re 4.41 2.47 8.14", "Re 1.82 2.12 8.91", "Re 0.63 4.56 9.07", "Re 3.75 0.40 9.69", "Re 3.22 4.23 9.92", "Re 1.22 0.06 10.49", "Re -0.11 2.56 10.83", "Re 2.67 2.08 11.59", "Re 4.37 0.04 12.09", "Re 1.28 4.19 12.31", "Re 3.91 4.19 12.82", "Re 1.75 0.04 13.03", "Re 0.05 2.08 13.54", "Re 2.51 2.56 14.30", "Re 3.85 0.06 14.63", "Re 0.60 4.23 15.21", "Re 1.13 0.40 15.43", "Re 3.26 4.56 16.05", "Re 4.44 2.12 16.21", "Re 1.79 2.47 16.98", "Re 1.41 6.25 17.18", "Re 0.34 0.25 17.92", "Re -0.07 4.07 18.00", "Re 2.54 4.40 18.78", "Re 3.71 1.93 18.91", "Re 1.07 2.26 19.68", "Re 0.66 6.08 19.76", "Re 4.83 0.09 20.50", "Re -0.79 3.86 20.70", "Re 1.81 4.22 21.47", "Re 2.99 1.78 21.63", "Re -0.13 5.93 22.25", "Re 0.40 2.10 22.48", "Re 2.40 6.27 23.05", "Re 3.74 3.77 23.39", "Re 0.96 4.26 24.15", "Re -0.75 6.29 24.65", "Re 2.34 2.14 24.87"]}, "run_times": ["search for the boundary's low forms, on the learned potential NEP89 (in LAMMPS) and the learned potential PET-MAD, 2 runs: 310 to 324 s each on 16 vCPUs (AMD EPYC).", "r²SCAN relaxation of the bulk, in our DFT code (2 atoms): 26 s on 16 vCPUs (AMD EPYC).", "r²SCAN relaxation of one form of the boundary, with single points of it and of the perfect crystal, in our DFT code, 4 runs (54 to 114 atoms): 270 to 1,319 s each on 16 vCPUs (Intel Xeon, Intel Xeon 6975P-C).", "r²SCAN single points of the bicrystal and the perfect crystal, in our DFT code, 3 runs (54 to 56 atoms): 733 to 1,077 s each on 16 vCPUs (Intel Xeon).", "search for the weakest cut, on the learned potential PET-MAD (56 atoms): 73 s on 16 vCPUs (AMD EPYC).", "r²SCAN relaxation and single point of the cleaved cell, in our DFT code, 3 runs (32 to 56 atoms): 428 to 2,636 s each on 16 vCPUs (AMD EPYC 9755, Intel Xeon).", "PBEsol relaxation of the bulk, in our DFT code (2 atoms): 17 s on 16 vCPUs (AMD EPYC).", "PBEsol single points of the bicrystal and the perfect crystal, in our DFT code (56 atoms): 320 s on 16 vCPUs (AMD EPYC).", "PBEsol single point of the cleaved cell, in our DFT code (56 atoms): 358 s on 16 vCPUs (Intel Xeon).", "RPBE relaxation of the bulk, in our DFT code (2 atoms): 18 s on 16 vCPUs (AMD EPYC).", "RPBE single points of the bicrystal and the perfect crystal, in our DFT code (56 atoms): 211 s on 16 vCPUs (Intel Xeon).", "RPBE single point of the cleaved cell, in our DFT code (56 atoms): 391 s on 16 vCPUs (Intel Xeon).", "search for the perfect crystal's weakest flat cut, on the learned potential PET-MAD (32 atoms): 20 s on 8 vCPUs (Intel Xeon)."]}